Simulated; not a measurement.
{"formula": "RbY(SO4)2", "space_group": "P2/c", "property": "spin–orbit splittings at the band edges", "method": {"name": "r²SCAN with spin–orbit coupling", "program": "dft", "known_error": "In our tests on 11 semiconductors with no atom heavier than tellurium, r²SCAN's split-off energies were typically 5% under the measured ones (in Carrier and Wei, arXiv:cond-mat/0403409), while its gaps are usually too narrow, and its spin splittings have had only one test against measurement (Sakano et al., arXiv:1205.3005)."}, "notes": ["The bands, and so the gap, were made self-consistent with spin–orbit coupling, with no atom moved.", "The crystal has an inversion, which with time reversal keeps every level twofold, so no band's spins are split.", "Coordinates of k are in the reciprocal axes of the conventional cell.", "The remaining notes are on the crystal's structure and ground state.", "The gap in r²SCAN is typically 20 to 30% too narrow, by our tests."], "values": {"r²SCAN_gap_without_the_coupling_eV": 6.55, "r²SCAN_gap_with_the_coupling_eV": 6.55, "valence_top_at": "zone-boundary point k = (0.5, 0, 0)", "conduction_bottom_at": "Γ", "valence_spin_splitting_meV": 0, "valence_spin_splitting_coefficient_α_eV_Å": 0, "conduction_spin_splitting_meV": 0, "conduction_spin_splitting_coefficient_α_eV_Å": 0}, "structure": {"cell": {"a": 8.809, "b": 5.151, "c": 7.686, "beta": 95.67}, "sites": [["Rb", "2e", 0, 0.19, 0.25], ["Y", "2f", 0.5, 0.1064, 0.25], ["S", "4g", 0.2831, 0.319, 0.8421], ["O", "4g", 0.1421, 0.3125, 0.9234], ["O", "4g", 0.2777, 0.1497, 0.685], ["O", "4g", 0.3225, 0.4119, 0.2965], ["O", "4g", 0.4166, 0.2075, 0.9579]], "relaxed_in": "r²SCAN", "starting_structure": "a guess, made by putting other elements into another crystal's structure, and relaxing or resizing it with learned potentials"}, "ground_state": {"method": "r²SCAN", "program": "dft", "energy_above_hull_meV_per_atom": 0, "magnetic_order": "none"}, "notes_on_the_results": {"notes": ["Without the coupling, neither edge is a threefold level that lies clear of the other bands, so no split-off energy is given."]}, "run_times": {"this_property": ["r²SCAN+SOC single point with band energies (24 atoms, 32 k-points, with a search for the band edges over many further k-points): 24 s on 16 vCPUs (Intel Xeon)."]}}